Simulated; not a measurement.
{"formula": "Ba2AlGeP", "space_group": "P2_1/m", "property": "spin–orbit splittings at the band edges", "method": {"name": "r²SCAN with spin–orbit coupling", "program": "dft", "known_error": "In our tests on 11 semiconductors with no atom heavier than tellurium, r²SCAN's split-off energies were typically 5% under the measured ones (in Carrier and Wei, arXiv:cond-mat/0403409), while its gaps are usually too narrow, and its spin splittings have had only one test against measurement (Sakano et al., arXiv:1205.3005)."}, "notes": ["The bands, and so the gap, were made self-consistent with spin–orbit coupling, with no atom moved.", "The crystal has an inversion, which with time reversal keeps every level twofold, so no band's spins are split.", "Coordinates of k are in the reciprocal axes of the conventional cell."], "caution": "The crystal's structure or ground state is in some doubt; see the notes after the results.", "values": {"r²SCAN_gap_without_the_coupling_eV": 0.37, "r²SCAN_gap_with_the_coupling_eV": 0.36, "valence_top_at": "Γ", "conduction_bottom_at": "near k = (0.42, 0.44, −0.35)", "valence_spin_splitting_meV": 0, "valence_spin_splitting_coefficient_α_eV_Å": 0, "conduction_spin_splitting_meV": 0, "conduction_spin_splitting_coefficient_α_eV_Å": 0}, "structure": {"cell": {"a": 7.861, "b": 4.367, "c": 9.883, "beta": 107.35}, "sites": [["Ba", "2e", 0.1892, 0.25, 0.4061], ["Ba", "2e", 0.2298, 0.25, 0.9568], ["Al", "2e", 0.5168, 0.25, 0.7373], ["Ge", "2e", 0.6591, 0.25, 0.2999], ["P", "2e", 0.8207, 0.25, 0.8242]], "relaxed_in": "r²SCAN+rVV10", "starting_structure": "a calculated one from the Alexandria database"}, "ground_state": {"method": "r²SCAN+rVV10", "program": "dft", "energy_above_hull_meV_per_atom": 50, "magnetic_order": "none"}, "notes_on_the_results": {"notes": ["Without the coupling, neither edge is a threefold level that lies clear of the other bands, so no split-off energy is given.", "The remaining notes are on the crystal's structure and ground state.", "In r²SCAN+rVV10, a gap as narrow as this crystal's is often half the real one, or less."]}, "run_times": {"this_property": ["r²SCAN single point, 2 runs (10 atoms): 10 s (32 k-points) and 19 s (120 k-points) on 4 vCPUs (AMD EPYC).", "r²SCAN single point with band energies (10 atoms, 72 k-points, bands at 137 k-points): 13 s on 16 vCPUs (AMD EPYC).", "r²SCAN single point with band energies, 2 runs (10 atoms, 72 k-points): 12 s (bands at 8 k-points) and 16 s (bands at 14 k-points) on 4 vCPUs (AMD EPYC).", "r²SCAN+SOC single point with band energies (10 atoms, 50 k-points, with a search for the band edges over many further k-points): 16 s on 16 vCPUs (AMD EPYC).", "Together these used 12 vCPU-minutes."]}}